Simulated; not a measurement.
{"material": "amorphous SiO₂/largely crystalline HfO₂ with an oxide layer of 75% Be and 25% Sc", "family": "dipole layers between amorphous silica and largely crystalline hafnia", "design": {"dopant": "Sc", "codopant": "Be", "share": 75}, "added_cations_1e14_per_cm2": {"Be": 5.44, "Sc": 1.81}, "method": "Learned potentials made this structure. NEP89 quenched the two films, and PET-MAD relaxed them, and then, with every mass set to 25 u, melted the middle of the stack at 5000 K, held it at 3200 K for 4.5 ps, cooled it to 1400 K in 9 ps and then to 100 K, and relaxed it. r²SCAN at 500 eV (PAW, Γ point, dipole correction) then relaxed it for up to 12 steps, towards 0.12 eV/Å. Atoms tagged 0 stayed where the potentials put them, and those tagged 2 moved as one body. The undoped stacks' and crystalline oxides' values were calculated beforehand in the DFT code, with the same PAW files. A threshold shift is the vacuum step of a blank, which is the same stack with a layer of HfO₂, less this stack's.", "check_against_measurements": "This method missed its check: for six elements, differences between mean shifts were 0.32 V off, where 0.25 was allowed and predicting no change gives 0.44. That supports a large change's direction, and not its size. The other quantities are unchecked. No measured shift was compared for Be. Measured with Sc alone, in other stacks: −0.05 V for a whole film of its oxide, with fixed charge taken out (Adachi et al., ECS Transactions 11(4), 157, 2007).", "limits": "There is no silicon channel, gate metal or fixed charge, and the layer was put at the interface by hand. The potentials have no explicit long-range electrostatics. PET-MAD's energies favour large dipoles more than r²SCAN's do, so it probably exaggerates differences between layers. The slab's free faces can set its gap. The melt's height is fixed by an assumed volume for each oxide, which the added thickness mostly repeats.", "note": "This is one small glass. Its step scatters from glass to glass by 0.6 to 1.2 V, depending on the layer, so only the mean of many is a prediction. A state's shares are as the DFT code divides it among the atoms, and another division would give other shares.", "zero_of_the_shifts": "The blank only adds HfO₂ to HfO₂, which should shift nothing, yet its vacuum step lies 0.26 ± 0.05 V from that of the stack with no layer, for an unknown cause. So the zero of these shifts is unsure by about that much, and those from the blank were mostly more negative than the measured ones.", "threshold_shift_of_all_cells_V": {"mean": 0.051, "standard_error": 0.065, "cells": 128, "mean_from_the_stack_with_no_layer": 0.316}, "r2SCAN": {"vacuum_step_hafnia_less_silica_eV": -1.866, "slab_gap_eV": 4.071, "highest_filled_state_shares": {"O": 0.94, "Si": 0.01, "Hf": 0.03, "Sc": 0.01, "Be": 0.01}, "lowest_empty_state_shares": {"O": 0.41, "Si": 0.0, "Hf": 0.58, "Sc": 0.01, "Be": 0.0}, "threshold_shift_V": -0.058, "largest_force_left_eV_per_angstrom": 0.094, "dopants": {"Be": {"effective_coordination_number": 3.1, "oxygen_bond_angstrom": 1.566, "share_of_its_oxygens_on_Si": 0.41, "share_of_its_oxygens_on_Hf": 0.88}, "Sc": {"effective_coordination_number": 4.71, "oxygen_bond_angstrom": 2.081, "share_of_its_oxygens_on_Si": 0.0, "share_of_its_oxygens_on_Hf": 1.0}}, "Si_O_Si_bridges": 42, "oxygens_on_one_Si": 12, "O_O_bonds": 0}, "structure_from_the_learned_potentials": {"cell_angstrom": [10.5, 10.5, 27.0], "elements": "O O O O O Si O Si O O O O Si O Si O Si O Si O O O O Si O Si Si Si O Si O O O Si O Si Si O Si Si O O Si O O Si O Si O O O O O O O Si Si O O O O Si O O O O O O Si O O Si O O O O Hf O Hf Hf Hf Hf O O O O O O O Hf O O O O O O Hf O Hf Hf O O O O O O Hf O O O O Hf O Hf O O O Hf O Hf O O O O Hf O O O O O Hf Hf Hf O O Hf Hf O O Hf O Hf Hf Hf O Sc O O Be Be Be O O Be O Be O Sc O O Be", "tags": "11101000101010011001111111101001000111111101001000110011101000000100001011211122222121222121112122121111212211212121222222112212221211111211211211111111111111111", "positions_angstrom": [[4.342, 1.876, 9.947], [2.58, 7.474, 9.508], [5.043, 7.042, 10.076], [7.817, 4.798, 7.774], [1.073, 5.056, 11.076], [1.522, 1.25, 6.023], [5.402, 3.393, 7.517], [4.64, 0.647, 6.154], [8.786, 7.061, 15.691], [2.52, 8.545, 5.203], [3.79, 4.881, 9.504], [1.077, 5.396, 6.504], [4.528, 0.428, 9.249], [9.558, 6.74, 7.735], [8.636, 4.002, 6.618], [9.584, 1.11, 9.355], [0.268, 8.571, 12.302], [3.071, 0.876, 5.909], [10.462, 2.067, 8.376], [9.371, 1.839, 13.962], [1.855, 8.549, 12.506], [7.468, 6.813, 9.282], [1.565, 1.538, 14.613], [10.153, 5.797, 11.34], [10.289, 2.854, 11.773], [6.396, 4.223, 12.449], [4.552, 7.948, 15.342], [1.106, 8.886, 5.92], [6.749, 5.394, 11.374], [4.436, 5.568, 5.522], [0.708, 10.421, 5.46], [0.817, 2.997, 9.397], [4.964, 9.688, 5.52], [10.241, 6.297, 6.316], [1.336, 2.779, 5.417], [7.019, 9.578, 10.71], [3.584, 6.378, 10.211], [8.312, 9.44, 9.717], [3.921, 2.323, 11.453], [9.192, 0.061, 10.522], [3.345, 6.268, 11.853], [9.313, 5.244, 10.036], [2.011, 4.146, 6.05], [10.314, 9.988, 11.537], [1.316, 8.785, 7.547], [4.153, 4.334, 8.002], [2.475, 3.015, 11.492], [5.995, 3.208, 5.993], [0.04, 7.7, 5.538], [4.352, 5.691, 7.143], [10.295, 7.406, 11.25], [7.793, 0.384, 11.512], [7.597, 3.036, 5.887], [9.241, 5.176, 5.648], [3.106, 10.12, 9.232], [1.008, 3.428, 10.934], [6.54, 6.799, 10.588], [9.753, 3.099, 7.359], [6.837, 8.161, 11.468], [5.626, 4.54, 5.128], [3.855, 8.33, 7.442], [4.02, 8.399, 5.812], [4.667, 7.1, 5.076], [5.421, 1.825, 5.388], [1.115, 1.322, 7.568], [5.647, 10.083, 10.058], [2.792, 3.655, 7.403], [5.012, 0.698, 7.738], [2.661, 8.774, 8.464], [3.067, 4.83, 5.008], [4.956, 3.513, 11.988], [8.626, 5.834, 8.704], [3.47, 3.187, 14.45], [3.711, 1.162, 16.487], [2.179, 2.095, 21.991], [8.197, 3.158, 17.571], [3.902, 5.735, 17.543], [3.996, 7.756, 16.936], [7.429, 8.492, 21.564], [2.177, 5.906, 20.469], [0.428, 8.494, 21.566], [0.429, 3.242, 21.566], [7.429, 7.019, 20.176], [7.379, 8.81, 17.262], [0.428, 9.744, 19.982], [5.74, 3.025, 17.571], [0.429, 1.771, 20.176], [5.68, 7.348, 21.99], [0.429, 4.494, 19.983], [3.645, 5.043, 13.726], [9.176, 9.786, 21.937], [6.05, 7.309, 15.41], [0.483, 2.245, 17.166], [10.302, 10.412, 15.666], [9.178, 2.095, 21.99], [5.44, 0.535, 18.328], [3.929, 8.492, 21.567], [7.428, 1.77, 20.176], [7.448, 1.078, 13.82], [5.678, 5.906, 20.468], [2.378, 0.834, 18.433], [4.268, 9.576, 15.377], [2.888, 3.863, 17.285], [5.736, 6.03, 18.326], [2.178, 7.346, 21.992], [9.27, 6.066, 18.244], [5.677, 0.657, 20.466], [9.178, 7.346, 21.991], [7.01, 5.1, 16.228], [1.815, 9.149, 17.554], [3.926, 4.492, 19.985], [0.625, 7.425, 17.756], [7.428, 9.743, 19.98], [3.895, 2.368, 18.023], [3.926, 9.742, 19.983], [3.869, 1.026, 12.391], [2.176, 9.787, 21.94], [2.178, 0.657, 20.467], [0.429, 7.02, 20.177], [9.178, 0.658, 20.465], [5.678, 2.096, 21.991], [5.678, 4.538, 21.942], [7.647, 9.624, 13.872], [8.916, 0.536, 18.362], [7.428, 3.242, 21.566], [3.928, 1.77, 20.177], [10.381, 4.52, 15.942], [3.928, 7.019, 20.18], [7.426, 4.493, 19.983], [2.175, 4.537, 21.943], [7.201, 1.41, 17.558], [9.179, 5.907, 20.467], [7.503, 6.774, 17.265], [7.701, 0.698, 15.86], [9.74, 8.871, 17.797], [3.734, 1.18, 14.379], [3.719, 9.819, 17.48], [9.178, 4.536, 21.94], [3.75, 7.306, 14.062], [8.738, 9.081, 15.347], [5.679, 9.788, 21.939], [0.418, 0.247, 17.573], [10.385, 6.095, 14.65], [3.928, 3.242, 21.567], [4.348, 5.421, 15.658], [1.632, 3.349, 15.517], [1.012, 7.11, 15.942], [1.712, 5.105, 14.208], [6.918, 3.967, 17.206], [5.968, 5.672, 15.191], [8.344, 9.414, 18.329], [5.843, 5.033, 13.743], [5.665, 1.58, 14.338], [0.092, 1.106, 14.638], [2.125, 6.189, 18.4], [9.229, 2.931, 12.813], [9.625, 5.433, 12.839], [10.027, 3.884, 17.765], [10.058, 8.249, 13.757], [7.587, 3.142, 12.704], [2.947, 7.576, 12.739]]}, "structure_after_r2SCAN": {"cell_angstrom": [10.5, 10.5, 27.0], "elements": "O O O O O Si O Si O O O O Si O Si O Si O Si O O O O Si O Si Si Si O Si O O O Si O Si Si O Si Si O O Si O O Si O Si O O O O O O O Si Si O O O O Si O O O O O O Si O O Si O O O O Hf O Hf Hf Hf Hf O O O O O O O Hf O O O O O O Hf O Hf Hf O O O O O O Hf O O O O Hf O Hf O O O Hf O Hf O O O O Hf O O O O O Hf Hf Hf O O Hf Hf O O Hf O Hf Hf Hf O Sc O O Be Be Be O O Be O Be O Sc O O Be", "tags": "11101000101010011001111111101001000111111101001000110011101000000100001011211122222121222121112122121111212211212121222222112212221211111211211211111111111111111", "positions_angstrom": [[4.231, 1.965, 9.83], [2.55, 7.481, 9.485], [5.033, 7.077, 9.948], [7.817, 4.798, 7.774], [1.063, 5.141, 10.971], [1.522, 1.25, 6.023], [5.402, 3.393, 7.517], [4.64, 0.647, 6.154], [8.757, 7.151, 15.557], [2.52, 8.545, 5.203], [3.786, 4.886, 9.495], [1.077, 5.396, 6.504], [4.455, 0.482, 9.223], [9.558, 6.74, 7.735], [8.636, 4.002, 6.618], [9.518, 1.154, 9.31], [0.21, 8.612, 12.154], [3.071, 0.876, 5.909], [10.462, 2.067, 8.376], [9.31, 1.899, 13.842], [1.793, 8.573, 12.353], [7.499, 6.868, 9.24], [1.513, 1.603, 14.42], [10.13, 5.843, 11.248], [10.281, 2.959, 11.733], [6.365, 4.288, 12.333], [4.516, 8.074, 15.172], [1.106, 8.886, 5.92], [6.72, 5.443, 11.256], [4.436, 5.568, 5.522], [0.708, 10.421, 5.46], [0.84, 2.985, 9.385], [4.964, 9.688, 5.52], [10.241, 6.297, 6.316], [1.336, 2.779, 5.417], [6.94, 9.635, 10.661], [3.585, 6.399, 10.137], [8.201, 9.499, 9.63], [3.882, 2.402, 11.352], [9.106, 0.091, 10.437], [3.346, 6.319, 11.765], [9.274, 5.196, 10.016], [2.011, 4.146, 6.05], [10.255, 10.028, 11.413], [1.316, 8.785, 7.547], [4.153, 4.334, 8.002], [2.468, 3.147, 11.485], [5.995, 3.208, 5.993], [0.04, 7.7, 5.538], [4.352, 5.691, 7.143], [10.225, 7.451, 11.104], [7.738, 0.444, 11.436], [7.597, 3.036, 5.887], [9.241, 5.176, 5.648], [3.057, 10.143, 9.214], [1.002, 3.508, 10.891], [6.519, 6.856, 10.498], [9.753, 3.099, 7.359], [6.775, 8.208, 11.402], [5.626, 4.54, 5.128], [3.855, 8.33, 7.442], [4.02, 8.399, 5.812], [4.667, 7.1, 5.076], [5.421, 1.825, 5.388], [1.115, 1.322, 7.568], [5.548, 10.166, 10.094], [2.792, 3.655, 7.403], [5.012, 0.698, 7.738], [2.661, 8.774, 8.464], [3.067, 4.83, 5.008], [4.958, 3.548, 11.863], [8.626, 5.834, 8.704], [3.411, 3.26, 14.309], [3.61, 1.262, 16.306], [2.09, 2.225, 21.778], [8.126, 3.268, 17.368], [3.817, 5.851, 17.352], [3.936, 7.882, 16.756], [7.339, 8.623, 21.351], [2.088, 6.036, 20.256], [0.339, 8.624, 21.354], [0.339, 3.372, 21.353], [7.339, 7.15, 19.963], [7.293, 8.906, 17.091], [0.338, 9.874, 19.769], [5.662, 3.129, 17.352], [0.34, 1.901, 19.964], [5.59, 7.478, 21.777], [0.34, 4.624, 19.771], [3.602, 5.096, 13.582], [9.087, 9.917, 21.725], [6.002, 7.414, 15.25], [0.403, 2.345, 16.946], [10.256, 10.484, 15.48], [9.088, 2.225, 21.777], [5.352, 0.658, 18.128], [3.84, 8.622, 21.355], [7.338, 1.9, 19.963], [7.381, 1.163, 13.688], [5.588, 6.036, 20.255], [2.29, 0.963, 18.235], [4.239, 9.699, 15.2], [2.804, 3.971, 17.086], [5.645, 6.142, 18.13], [2.088, 7.476, 21.78], [9.194, 6.161, 18.063], [5.588, 0.787, 20.253], [9.089, 7.476, 21.779], [6.955, 5.208, 16.046], [1.746, 9.254, 17.386], [3.837, 4.622, 19.772], [0.552, 7.54, 17.533], [7.338, 9.873, 19.768], [3.819, 2.486, 17.815], [3.837, 9.872, 19.77], [3.836, 1.073, 12.24], [2.086, 9.918, 21.728], [2.088, 0.787, 20.254], [0.339, 7.151, 19.964], [9.089, 0.788, 20.252], [5.589, 2.227, 21.778], [5.588, 4.668, 21.73], [7.545, 9.701, 13.74], [8.846, 0.649, 18.16], [7.339, 3.372, 21.354], [3.839, 1.9, 19.965], [10.345, 4.65, 15.8], [3.838, 7.149, 19.967], [7.336, 4.623, 19.77], [2.086, 4.667, 21.73], [7.131, 1.526, 17.379], [9.089, 6.037, 20.255], [7.428, 6.876, 17.096], [7.658, 0.792, 15.708], [9.658, 8.985, 17.581], [3.682, 1.245, 14.225], [3.648, 9.933, 17.314], [9.088, 4.666, 21.727], [3.715, 7.419, 13.918], [8.682, 9.162, 15.179], [5.589, 9.918, 21.727], [0.348, 0.35, 17.376], [10.351, 6.204, 14.502], [3.839, 3.372, 21.355], [4.298, 5.516, 15.499], [1.555, 3.425, 15.328], [0.998, 7.264, 15.734], [1.673, 5.208, 14.062], [6.844, 4.06, 16.991], [5.905, 5.782, 15.031], [8.274, 9.532, 18.112], [5.797, 5.111, 13.604], [5.605, 1.696, 14.201], [0.044, 1.167, 14.461], [2.03, 6.298, 18.192], [9.176, 2.994, 12.717], [9.587, 5.508, 12.739], [9.959, 3.991, 17.587], [9.983, 8.321, 13.598], [7.559, 3.22, 12.594], [2.908, 7.632, 12.613]]}, "run_times": ["melt and quench of 2 cells with the learned potential PET-MAD, 64 runs (161 atoms): 1,920 to 4,810 s each on 4 vCPUs (AMD EPYC, Intel Xeon).", "r²SCAN relaxation, 128 runs (161 atoms): 111 to 1,269 s each on 16 vCPUs (AMD EPYC, Intel Xeon).", "HSE06 single point, 4 runs (161 atoms): 605 to 812 s each on 16 vCPUs (AMD EPYC, Intel Xeon)."]}